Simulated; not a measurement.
{"material": "amorphous SiO₂/largely crystalline HfO₂ with an oxide layer of 50% Lu and 50% Ti", "family": "dipole layers between amorphous silica and largely crystalline hafnia", "design": {"dopant": "Lu", "codopant": "Ti", "share": 50}, "added_cations_1e14_per_cm2": {"Lu": 3.63, "Ti": 3.63}, "method": "Learned potentials made this structure. NEP89 quenched the two films, and PET-MAD relaxed them, and then, with every mass set to 25 u, melted the middle of the stack at 5000 K, held it at 3200 K for 4.5 ps, cooled it to 1400 K in 9 ps and then to 100 K, and relaxed it. r²SCAN at 500 eV (PAW, Γ point, dipole correction) then relaxed it for up to 12 steps, towards 0.12 eV/Å. Atoms tagged 0 stayed where the potentials put them, and those tagged 2 moved as one body. The undoped stacks' and crystalline oxides' values were calculated beforehand in the DFT code, with the same PAW files. A threshold shift is the vacuum step of a blank, which is the same stack with a layer of HfO₂, less this stack's.", "check_against_measurements": "This method missed its check: for six elements, differences between mean shifts were 0.32 V off, where 0.25 was allowed and predicting no change gives 0.44. That supports a large change's direction, and not its size. The other quantities are unchecked. No measured shift was compared for Lu. Measured with Ti alone, in other stacks: about +0.25 V for 1 nm of its oxide (Maeng et al., Applied Physics Letters 96, 082905, 2010).", "limits": "There is no silicon channel, gate metal or fixed charge, and the layer was put at the interface by hand. The potentials have no explicit long-range electrostatics. PET-MAD's energies favour large dipoles more than r²SCAN's do, so it probably exaggerates differences between layers. The slab's free faces can set its gap. The melt's height is fixed by an assumed volume for each oxide, which the added thickness mostly repeats.", "note": "This is one small glass. Its step scatters from glass to glass by 0.6 to 1.2 V, depending on the layer, so only the mean of many is a prediction. A state's shares are as the DFT code divides it among the atoms, and another division would give other shares.", "zero_of_the_shifts": "The blank only adds HfO₂ to HfO₂, which should shift nothing, yet its vacuum step lies 0.26 ± 0.05 V from that of the stack with no layer, for an unknown cause. So the zero of these shifts is unsure by about that much, and those from the blank were mostly more negative than the measured ones. This layer's mean shift is negative from the blank and positive from the stack with no layer, so the calculation doesn't show which way it moves a threshold.", "threshold_shift_of_all_cells_V": {"mean": -0.128, "standard_error": 0.069, "cells": 127, "mean_from_the_stack_with_no_layer": 0.135}, "r2SCAN": {"vacuum_step_hafnia_less_silica_eV": -2.151, "slab_gap_eV": 3.286, "highest_filled_state_shares": {"Si": 0.03, "O": 0.91, "Hf": 0.0, "Ti": 0.0, "Lu": 0.05}, "lowest_empty_state_shares": {"Si": 0.01, "O": 0.21, "Hf": 0.01, "Ti": 0.75, "Lu": 0.01}, "threshold_shift_V": 0.059, "largest_force_left_eV_per_angstrom": 0.432, "dopants": {"Lu": {"effective_coordination_number": 5.67, "oxygen_bond_angstrom": 2.236, "share_of_its_oxygens_on_Si": 0.32, "share_of_its_oxygens_on_Hf": 0.42}, "Ti": {"effective_coordination_number": 3.99, "oxygen_bond_angstrom": 1.842, "share_of_its_oxygens_on_Si": 0.36, "share_of_its_oxygens_on_Hf": 0.36}}, "Si_O_Si_bridges": 43, "oxygens_on_one_Si": 10, "O_O_bonds": 0}, "structure_from_the_learned_potentials": {"cell_angstrom": [10.5, 10.5, 29.0], "elements": "Si O Si Si Si O O O O Si O O Si O O O O O Si O O Si O O Si Si O Si O Si O O O O Si O O Si O Si O O O Si Si O Si Si Si O Si O O O Si O O O O O O O O Si O O O O O Si O O O Hf Hf Hf Hf Hf Hf O Hf O Hf O O O O O Hf Hf O O O O Hf O O O Hf O O O O O Hf O O O O Hf Hf Hf Hf O O O O O O O O Hf O Hf O O O Hf O O O O Hf O O O O Hf O Hf O O Hf O O O O Ti O Lu O O Lu Ti O Lu O Ti O O Lu Ti O O O O", "tags": "1111011000111011111000110010011000100100011110010011110001100100001101111212212111112121222112222111121212112122121122111121122111221122222212221111111111111111111111", "positions_angstrom": [[9.14, 8.566, 11.42], [9.8, 10.074, 11.482], [4.475, 7.931, 9.782], [1.064, 7.347, 9.874], [8.864, 7.868, 6.437], [10.176, 1.87, 12.208], [1.102, 5.742, 9.769], [5.533, 2.681, 6.775], [7.373, 4.471, 6.135], [2.384, 2.802, 8.99], [9.164, 8.148, 16.137], [9.358, 4.24, 10.36], [4.63, 5.734, 11.722], [10.433, 10.126, 8.666], [3.736, 9.343, 9.59], [8.786, 1.341, 9.829], [7.817, 8.606, 10.473], [3.133, 1.562, 9.684], [7.416, 7.577, 9.297], [9.747, 3.645, 5.486], [7.304, 3.575, 8.579], [9.928, 2.061, 5.866], [4.615, 7.331, 11.297], [10.09, 7.642, 10.473], [4.35, 5.27, 8.895], [6.373, 3.944, 7.285], [1.986, 8.074, 11.012], [0.784, 9.171, 7.653], [3.167, 4.187, 8.775], [1.953, 5.378, 12.98], [0.647, 4.876, 12.14], [6.188, 0.344, 5.756], [8.029, 0.079, 7.601], [1.421, 7.861, 8.339], [0.451, 4.488, 10.573], [2.064, 2.247, 7.527], [4.922, 0.519, 8.108], [4.016, 0.384, 12.527], [10.311, 8.581, 6.516], [8.949, 4.845, 6.267], [3.718, 6.763, 8.974], [2.23, 6.96, 13.322], [4.868, 1.083, 13.706], [8.43, 4.659, 9.114], [4.228, 0.389, 9.591], [1.906, 10.106, 6.97], [2.13, 1.106, 6.394], [9.009, 1.026, 11.39], [5.07, 1.144, 6.608], [5.334, 5.141, 7.626], [5.939, 1.554, 14.855], [7.139, 0.45, 14.94], [4.851, 0.518, 11.112], [7.654, 6.001, 9.605], [7.746, 10.481, 5.996], [3.649, 1.097, 5.81], [9.071, 6.394, 5.762], [5.117, 5.003, 10.335], [2.487, 1.005, 12.487], [9.815, 1.931, 7.495], [0.899, 1.515, 5.395], [6.797, 2.967, 14.667], [9.45, 4.824, 7.824], [9.256, 0.728, 8.434], [8.181, 7.773, 7.922], [7.981, 8.925, 5.556], [3.189, 5.007, 12.0], [7.76, 1.226, 12.33], [8.751, 1.072, 5.278], [2.298, 8.406, 12.579], [5.893, 7.992, 9.034], [1.152, 3.156, 9.975], [2.068, 8.806, 19.672], [7.17, 8.953, 23.292], [5.509, 7.208, 18.19], [8.92, 6.368, 22.193], [5.418, 1.117, 22.191], [3.65, 4.836, 19.661], [5.418, 6.366, 22.195], [8.92, 6.062, 20.012], [7.243, 4.728, 19.529], [0.091, 0.822, 18.014], [8.926, 2.088, 18.536], [7.092, 8.47, 17.97], [1.917, 10.248, 23.662], [8.839, 3.524, 19.965], [0.173, 4.96, 21.714], [1.823, 6.078, 20.068], [0.169, 8.955, 23.293], [1.918, 6.367, 22.198], [0.166, 10.209, 21.709], [1.821, 0.821, 20.063], [10.492, 3.339, 18.113], [3.667, 10.204, 21.707], [0.169, 3.703, 23.295], [7.17, 2.23, 21.903], [1.916, 2.553, 23.719], [3.6, 6.209, 18.239], [8.979, 7.52, 18.05], [2.087, 3.596, 19.526], [7.476, 5.943, 17.904], [8.92, 7.804, 23.72], [7.365, 6.575, 14.842], [5.418, 10.245, 23.664], [7.135, 9.825, 19.594], [0.17, 7.486, 21.903], [2.157, 7.702, 16.204], [5.381, 5.938, 16.378], [8.917, 10.246, 23.668], [3.743, 10.015, 19.59], [8.92, 1.118, 22.193], [3.669, 8.953, 23.291], [0.227, 9.963, 19.584], [1.919, 7.807, 23.722], [5.237, 3.627, 19.267], [7.277, 0.764, 18.151], [7.171, 10.203, 21.707], [3.668, 7.479, 21.906], [5.376, 8.751, 19.801], [8.963, 8.817, 19.658], [5.493, 0.809, 20.023], [5.576, 1.924, 18.174], [0.168, 2.237, 21.9], [1.769, 2.058, 18.256], [2.12, 3.031, 16.591], [7.17, 7.48, 21.904], [8.916, 4.995, 23.665], [1.862, 7.324, 18.268], [8.991, 0.814, 20.096], [2.471, 10.264, 15.801], [5.419, 2.553, 23.717], [3.665, 4.952, 21.711], [0.108, 4.78, 19.579], [5.568, 6.076, 19.95], [7.166, 4.954, 21.709], [3.668, 2.23, 21.904], [5.417, 4.994, 23.667], [3.668, 3.702, 23.295], [8.92, 2.554, 23.721], [1.916, 1.119, 22.189], [1.766, 4.697, 14.421], [5.419, 7.804, 23.718], [7.169, 3.701, 23.293], [1.919, 4.996, 23.674], [4.032, 8.788, 17.756], [9.737, 10.476, 14.47], [0.174, 6.144, 18.048], [0.809, 0.688, 13.155], [5.158, 8.414, 15.049], [8.708, 1.885, 14.137], [8.757, 8.13, 12.887], [5.372, 5.689, 13.141], [0.514, 9.219, 15.69], [5.618, 6.651, 14.734], [9.421, 3.712, 15.451], [7.501, 4.617, 15.961], [3.638, 1.12, 18.304], [3.53, 8.915, 15.975], [0.32, 8.709, 17.925], [5.188, 1.75, 16.268], [7.943, 8.929, 14.616], [0.836, 3.503, 15.421], [1.19, 9.273, 13.404], [3.666, 9.285, 12.794], [7.336, 3.306, 17.843], [0.757, 1.97, 14.491]]}, "structure_after_r2SCAN": {"cell_angstrom": [10.5, 10.5, 29.0], "elements": "Si O Si Si Si O O O O Si O O Si O O O O O Si O O Si O O Si Si O Si O Si O O O O Si O O Si O Si O O O Si Si O Si Si Si O Si O O O Si O O O O O O O O Si O O O O O Si O O O Hf Hf Hf Hf Hf Hf O Hf O Hf O O O O O Hf Hf O O O O Hf O O O Hf O O O O O Hf O O O O Hf Hf Hf Hf O O O O O O O O Hf O Hf O O O Hf O O O O Hf O O O O Hf O Hf O O Hf O O O O Ti O Lu O O Lu Ti O Lu O Ti O O Lu Ti O O O O", "tags": "1111011000111011111000110010011000100100011110010011110001100100001101111212212111112121222112222111121212112122121122111121122111221122222212221111111111111111111111", "positions_angstrom": [[9.219, 8.529, 11.392], [9.981, 10.0, 11.464], [4.476, 7.909, 9.81], [1.12, 7.314, 9.868], [8.864, 7.868, 6.437], [10.291, 1.777, 12.225], [1.168, 5.71, 9.784], [5.533, 2.681, 6.775], [7.373, 4.471, 6.135], [2.384, 2.802, 8.99], [9.732, 7.799, 15.961], [9.387, 4.257, 10.36], [4.717, 5.629, 11.691], [10.433, 10.126, 8.666], [3.746, 9.332, 9.619], [8.844, 1.32, 9.856], [7.903, 8.631, 10.446], [3.175, 1.574, 9.692], [7.444, 7.579, 9.309], [9.747, 3.645, 5.486], [7.304, 3.575, 8.579], [9.928, 2.061, 5.866], [4.588, 7.236, 11.312], [10.143, 7.576, 10.461], [4.35, 5.27, 8.895], [6.373, 3.944, 7.285], [2.042, 8.049, 11.013], [0.784, 9.171, 7.653], [3.167, 4.187, 8.775], [2.056, 5.244, 13.005], [0.746, 4.797, 12.149], [6.188, 0.344, 5.756], [8.029, 0.079, 7.601], [1.421, 7.861, 8.339], [0.483, 4.467, 10.579], [2.064, 2.247, 7.527], [4.922, 0.519, 8.108], [4.164, 0.264, 12.483], [10.311, 8.581, 6.516], [8.949, 4.845, 6.267], [3.718, 6.763, 8.974], [2.329, 6.837, 13.283], [4.976, 0.962, 13.69], [8.437, 4.657, 9.118], [4.249, 0.381, 9.585], [1.906, 10.106, 6.97], [2.13, 1.106, 6.394], [9.135, 0.931, 11.384], [5.07, 1.144, 6.608], [5.334, 5.141, 7.626], [6.151, 1.437, 14.722], [7.271, 0.267, 14.89], [4.966, 0.461, 11.07], [7.674, 6.004, 9.623], [7.746, 10.481, 5.996], [3.649, 1.097, 5.81], [9.071, 6.394, 5.762], [5.158, 4.954, 10.282], [2.638, 0.86, 12.371], [9.815, 1.931, 7.495], [0.899, 1.515, 5.395], [7.052, 2.792, 14.422], [9.45, 4.824, 7.824], [9.256, 0.728, 8.434], [8.181, 7.773, 7.922], [7.981, 8.925, 5.556], [3.334, 4.857, 12.085], [7.897, 1.008, 12.342], [8.751, 1.072, 5.278], [2.453, 8.282, 12.569], [5.912, 7.986, 9.111], [1.148, 3.121, 9.973], [2.759, 8.199, 19.382], [7.867, 8.326, 22.987], [6.153, 6.694, 17.976], [9.617, 5.742, 21.888], [6.114, 0.49, 21.886], [4.278, 4.23, 19.352], [6.115, 5.74, 21.89], [9.628, 5.46, 19.701], [7.947, 4.175, 19.265], [0.714, 0.188, 17.606], [9.594, 1.525, 18.161], [7.717, 7.976, 17.653], [2.614, 9.621, 23.357], [9.604, 2.938, 19.617], [0.87, 4.334, 21.409], [2.478, 5.453, 19.766], [0.866, 8.329, 22.988], [2.615, 5.74, 21.893], [0.862, 9.583, 21.404], [2.474, 0.228, 19.71], [11.137, 2.762, 17.603], [4.363, 9.578, 21.402], [0.866, 3.077, 22.99], [7.866, 1.604, 21.598], [2.613, 1.927, 23.414], [4.259, 5.7, 18.009], [9.613, 6.99, 17.78], [2.769, 2.981, 19.025], [8.05, 5.463, 17.672], [9.617, 7.178, 23.415], [7.839, 6.267, 14.643], [6.115, 9.619, 23.359], [7.795, 9.282, 19.286], [0.866, 6.859, 21.598], [2.805, 7.458, 15.964], [5.897, 5.591, 16.132], [9.613, 9.62, 23.363], [4.408, 9.445, 19.317], [9.617, 0.491, 21.888], [4.366, 8.327, 22.986], [0.896, 9.406, 19.306], [2.615, 7.18, 23.417], [5.932, 3.065, 19.124], [7.941, 0.238, 17.838], [7.867, 9.577, 21.402], [4.365, 6.853, 21.601], [6.054, 8.178, 19.558], [9.586, 8.246, 19.389], [6.21, 0.224, 19.765], [6.268, 1.451, 17.976], [0.865, 1.611, 21.595], [2.548, 1.336, 17.643], [2.72, 2.639, 16.233], [7.866, 6.853, 21.599], [9.612, 4.369, 23.36], [2.504, 6.761, 17.959], [9.701, 0.256, 19.762], [2.946, 10.12, 16.116], [6.116, 1.927, 23.412], [4.362, 4.326, 21.406], [0.839, 4.145, 19.21], [6.251, 5.502, 19.686], [7.863, 4.327, 21.404], [4.364, 1.604, 21.599], [6.113, 4.368, 23.362], [4.364, 3.075, 22.99], [9.617, 1.928, 23.416], [2.613, 0.492, 21.884], [1.895, 4.54, 14.443], [6.116, 7.178, 23.413], [7.866, 3.075, 22.988], [2.615, 4.37, 23.369], [4.74, 8.338, 17.494], [9.9, 10.26, 14.602], [0.849, 5.539, 17.703], [0.988, 0.545, 13.049], [5.692, 8.196, 14.88], [8.932, 1.631, 14.128], [8.823, 8.086, 12.848], [5.66, 5.541, 12.971], [0.887, 9.164, 15.718], [6.102, 6.423, 14.534], [9.74, 3.379, 15.331], [7.868, 4.32, 15.725], [4.39, 0.592, 18.125], [4.065, 8.713, 15.834], [0.94, 8.096, 17.741], [5.552, 1.783, 16.189], [8.247, 8.745, 14.708], [1.174, 3.202, 15.452], [1.406, 9.184, 13.45], [3.838, 9.164, 12.827], [7.98, 2.806, 17.616], [1.071, 1.645, 14.482]]}, "run_times": ["melt and quench of 2 cells with the learned potential PET-MAD, 64 runs (166 atoms): 2,174 to 5,168 s each on 4 vCPUs (AMD EPYC, Intel Xeon).", "r²SCAN relaxation, 128 runs (166 atoms): 127 to 1,199 s each on 16 vCPUs (AMD EPYC, Intel Xeon).", "HSE06 single point, 3 runs (166 atoms): 508 to 997 s each on 16 vCPUs (AMD EPYC, Intel Xeon)."]}